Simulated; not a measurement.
{"formula": "Cu3AsSe3S", "space_group": "Cm", "property": "lattice thermal conductivity", "of": {"temperature_K": 300}, "method": {"name": "the phonons' Boltzmann equation with three-phonon, four-phonon and isotope scattering but none by electrons, and wave-like tunnelling between branches, on forces from r²SCAN", "program": "The DFT code, phono3py 4.13 and FourPhonon 1.3, with our own scripts for the force constants", "known_error": "In our test on six metals, against the lattice's part in published calculations that have the electrons' scattering, three came within 15% and three were about 2 to 4 times too high, and four carbides and nitrides that we checked for their high values were 4 to 9 times too high."}, "notes": ["Se and S are ordered here on sites with like surroundings, over which a real sample may mix them at random. The conductivity is the ordered model's. Scattering by disorder is left out, so the disordered alloy's may be several times lower, above all where it mixes unlike masses.", "The conductivity is a mean over directions, for the perfect lattice as it is at 0 K, whether or not that survives to this temperature.", "The force constants were fitted to the forces in 178 randomly displaced supercells, without the long-range forces of Born charges, which need a gap.", "In r²SCAN the crystal has no gap, or one of under 0.1 eV. Heat that electrons carry, which is most of a good metal's, is left out, and so is their scattering of phonons. In our test, InAs, InSb and black phosphorus, whose calculated gaps are under 0.1 eV, came within 13% of their measured conductivities. Cu, TiC and θ-TaN came within 15% of the lattice's part in published calculations that have that scattering, but W was 4 times as high. Al was about 2 to 3.5 times as high as published even without it. TiN, HfN, TaC and NbC, which were checked for their high values, were 4 to 9 times as high as published lattice parts.", "The strongest bonds set the cubic forces' share, which says little of a loosely held atom.", "The carriers' medians are weighted by the heat that each mode carries, and that of the free path needn't be the product of the other two. These medians follow whichever modes still carry the heat, so more scattering can raise them.", "Branches are counted from the lowest at each wavevector.", "The phonons' mesh has 1,458 wavevectors, and a listed mode's share of the heat is that of all its equivalent wavevectors together. The modes nearest Γ also stand for the longer waves that the mesh misses, so their shares, and those of the lowest frequencies, depend on the mesh.", "Tunnelling between branches is in the conductivity, and is left out of the shares of the heat and of the medians.", "The grains' walls are taken to scatter every phonon. The values by axis within one grain have the bulk crystal's tunnelling.", "An element's sites are numbered in the order in which the structure lists them.", "The heat capacity and the diffusivity too are the vibrations' alone.", "The supercells' electrons are smeared by 0.2 eV, which weakens any anomaly that comes from the Fermi surface.", "Wavevectors q are in the reciprocal axes of the conventional cell.", "The remaining notes are on the crystal's structure and ground state.", "r²SCAN puts Cu's and Ag's filled d levels too high, so such a compound's gap is typically 0.6 to 1.1 eV too narrow, and can close."], "structure": {"cell": {"a": 7.739, "b": 7.787, "c": 6.666, "beta": 125.11}, "sites": [["Cu", "2a", 0, 0, 0], ["Cu", "4b", 0.0224, 0.2632, 0.5252], ["As", "2a", 0.5228, 0, 0.0103], ["Se", "2a", 0.1359, 0, 0.7512], ["Se", "4b", 0.1451, 0.2454, 0.2693], ["S", "2a", 0.6414, 0, 0.7601]], "relaxed_in": "r²SCAN", "starting_structure": "a calculated one from the Open Quantum Materials Database"}, "values": {"conductivity_W_per_m_K": 3.9, "conductivity_by_axis_W_per_m_K": {"a": 3.9, "b": 4.1, "c": 3.8}, "principal_conductivities_W_per_m_K": [3.7, 4.0, 4.1], "isotopically_pure_conductivity_W_per_m_K": 3.9, "conductivity_in_100_nm_grains_W_per_m_K": 2.0, "conductivity_by_axis_within_one_100_nm_grain_W_per_m_K": {"a": 2.1, "b": 2.2, "c": 1.9}, "frequency_below_which_heat_is_carried_in_100_nm_grains_cm-1": {"50%": 44, "90%": 94}, "percent_of_heat_by_the_lowest_three_branches_in_100_nm_grains": 73, "lattice_thermal_diffusivity_mm2_per_s": 2.0, "isochoric_heat_capacity_MJ_per_m3_K": 1.91, "heat_carriers": {"median_free_path_nm": 99, "median_speed_km_per_s": 2.2, "median_lifetime_ps": 40, "percent_of_heat_capacity_that_carries_half_the_heat": 0.39}, "frequency_below_which_heat_is_carried_cm-1": {"50%": 33, "90%": 77}, "percent_of_heat_by_frequency_cm-1": {"0 to 20": 20, "20 to 30": 25, "30 to 40": 21, "40 to 50": 11, "50 to 60": 7, "60 to 70": 4, "70 to 80": 4, "80 to 90": 3, "90 to 100": 2, "over 100": 4}, "percent_of_heat_by_branch": {"1": 32, "2": 24, "3": 29, "4": 1, "5": 2, "6": 3, "7 to 24": 9}, "modes_that_carry_the_most_heat": [{"branch": 3, "at": "q = (0, 1/9, 0)", "equivalent_wavevectors": 2, "frequency_cm-1": 22, "speed_km_per_s": 4.6, "lifetime_ps": 120, "percent_of_heat": 3.4}, {"branch": 3, "at": "q = (1/9, 1/9, 0)", "equivalent_wavevectors": 4, "frequency_cm-1": 34, "speed_km_per_s": 4.3, "lifetime_ps": 59, "percent_of_heat": 3.2}, {"branch": 3, "at": "q = (0, 0, 1/9)", "equivalent_wavevectors": 2, "frequency_cm-1": 28, "speed_km_per_s": 4.1, "lifetime_ps": 100, "percent_of_heat": 3.1}, {"branch": 3, "at": "q = (1/9, 0, −1/9)", "equivalent_wavevectors": 2, "frequency_cm-1": 27, "speed_km_per_s": 4.5, "lifetime_ps": 80, "percent_of_heat": 2.9}, {"branch": 3, "at": "q = (1/9, 1/9, −1/9)", "equivalent_wavevectors": 4, "frequency_cm-1": 33, "speed_km_per_s": 4.3, "lifetime_ps": 51, "percent_of_heat": 2.7}, {"branch": 3, "at": "q = (1/9, 0, 0)", "equivalent_wavevectors": 2, "frequency_cm-1": 27, "speed_km_per_s": 4.6, "lifetime_ps": 70, "percent_of_heat": 2.6}, {"branch": 3, "at": "q = (0, 1/9, 1/9)", "equivalent_wavevectors": 4, "frequency_cm-1": 38, "speed_km_per_s": 4.5, "lifetime_ps": 41, "percent_of_heat": 2.4}, {"branch": 1, "at": "q = (1/9, 1/9, 0)", "equivalent_wavevectors": 4, "frequency_cm-1": 16, "speed_km_per_s": 2.5, "lifetime_ps": 130, "percent_of_heat": 2.3}], "heat_capacity_weighted_anharmonic_linewidth_percent_of_frequency": 3.2, "cubic_forces_at_classical_thermal_displacements_percent_of_harmonic": 25, "four_phonon_percent_of_heat_carrying_phonons_scattering": 12, "tunnelling_percent_of_conductivity": 3}, "ground_state": {"method": "r²SCAN", "program": "dft", "energy_above_hull_meV_per_atom": 13, "magnetic_order": "none"}, "notes_on_the_results": {"notes": ["The direction of the lowest principal value lies 3° from the normal to a and b.", "The conductivity would be 14% higher without four-phonon scattering, and 1% lower in the relaxation-time approximation.", "Our own correction for the longest sound waves, which phono3py's mesh samples poorly, gives 16% of the conductivity.", "Tunnelling isn't calculated again for the mean values without four-phonon scattering, with one isotope of each element and in grains, but is held at 0.11 W/(m K).", "By the fitted force constants, the lowest optical mode at Γ is 65 cm⁻¹, moving the atoms mostly along b, with 64% of its kinetic energy on Cu (36% on Cu2 and 28% on Cu1) and 32% on Se (21% on Se2 and 11% on Se1); and the lowest mode of the waves that double the cell, at q = (0, 0, 1/2), is 45 cm⁻¹, moving the atoms mostly along a, with 50% of its kinetic energy on Cu (50% on Cu2) and 48% on Se (45% on Se2).", "A separate calculation of its harmonic spectrum, by frozen waves, found no imaginary mode at its own wavevectors."]}, "run_times": {"this_property": ["Drawing of randomly displaced supercells: 1 s on 4 vCPUs (AMD EPYC).", "r²SCAN single point, 182 runs: from 17 s (24 atoms, 32 k-points) to 91 s (40 atoms, 60 k-points) on 16 vCPUs (AMD EPYC), summing to 1.7 h.", "phono3py and FourPhonon, phonon Boltzmann transport with three-phonon scattering and randomly sampled four-phonon processes, after a fit of force constants to given forces (8 atoms, 1,458 three-phonon q-points): 4.9 min on 16 vCPUs (AMD EPYC).", "Together these used 29 vCPU-hours."]}}